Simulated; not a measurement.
{"material": "amorphous SiO₂/largely crystalline HfO₂ with an oxide layer of 75% Ge and 25% Nb", "family": "dipole layers between amorphous silica and largely crystalline hafnia", "design": {"dopant": "Nb", "codopant": "Ge", "share": 75}, "added_cations_1e14_per_cm2": {"Ge": 5.44, "Nb": 1.81}, "method": "Learned potentials made this structure. NEP89 quenched the two films, and PET-MAD relaxed them, and then, with every mass set to 25 u, melted the middle of the stack at 5000 K, held it at 3200 K for 4.5 ps, cooled it to 1400 K in 9 ps and then to 100 K, and relaxed it. r²SCAN at 500 eV (PAW, Γ point, dipole correction) then relaxed it for up to 12 steps, towards 0.12 eV/Å. Atoms tagged 0 stayed where the potentials put them, and those tagged 2 moved as one body. The undoped stacks' and crystalline oxides' values were calculated beforehand in the DFT code, with the same PAW files. A threshold shift is the vacuum step of a blank, which is the same stack with a layer of HfO₂, less this stack's.", "check_against_measurements": "This method missed its check: for six elements, differences between mean shifts were 0.32 V off, where 0.25 was allowed and predicting no change gives 0.44. That supports a large change's direction, and not its size. The other quantities are unchecked. No measured shift was compared for Ge. No measured shift was compared for Nb.", "limits": "There is no silicon channel, gate metal or fixed charge, and the layer was put at the interface by hand. The potentials have no explicit long-range electrostatics. PET-MAD's energies favour large dipoles more than r²SCAN's do, so it probably exaggerates differences between layers. The slab's free faces can set its gap. The melt's height is fixed by an assumed volume for each oxide, which the added thickness mostly repeats.", "note": "This is one small glass. Its step scatters from glass to glass by 0.6 to 1.2 V, depending on the layer, so only the mean of many is a prediction. A state's shares are as the DFT code divides it among the atoms, and another division would give other shares.", "zero_of_the_shifts": "The blank only adds HfO₂ to HfO₂, which should shift nothing, yet its vacuum step lies 0.26 ± 0.05 V from that of the stack with no layer, for an unknown cause. So the zero of these shifts is unsure by about that much, and those from the blank were mostly more negative than the measured ones. This layer's mean shift is negative from the blank and positive from the stack with no layer, so the calculation doesn't show which way it moves a threshold.", "threshold_shift_of_all_cells_V": {"mean": -0.084, "standard_error": 0.078, "cells": 128, "mean_from_the_stack_with_no_layer": 0.18}, "r2SCAN": {"vacuum_step_hafnia_less_silica_eV": -0.513, "slab_gap_eV": 3.469, "highest_filled_state_shares": {"O": 0.95, "Si": 0.0, "Hf": 0.05, "Ge": 0.0, "Nb": 0.0}, "lowest_empty_state_shares": {"O": 0.37, "Si": 0.01, "Hf": 0.04, "Ge": 0.08, "Nb": 0.5}, "threshold_shift_V": -1.037, "largest_force_left_eV_per_angstrom": 0.31, "dopants": {"Ge": {"effective_coordination_number": 3.88, "oxygen_bond_angstrom": 1.748, "share_of_its_oxygens_on_Si": 0.39, "share_of_its_oxygens_on_Hf": 0.48}, "Nb": {"effective_coordination_number": 4.04, "oxygen_bond_angstrom": 1.882, "share_of_its_oxygens_on_Si": 0.12, "share_of_its_oxygens_on_Hf": 0.5}}, "Si_O_Si_bridges": 42, "oxygens_on_one_Si": 12, "O_O_bonds": 0}, "structure_from_the_learned_potentials": {"cell_angstrom": [10.5, 10.5, 29.0], "elements": "O O Si O O O O O O O Si O O O Si Si O O Si Si O O Si Si O O Si O Si Si O Si Si Si Si Si O Si Si O Si O Si O O O O O Si O O O O O O Si O O O O O O O Si O O Si O O O O O Hf O O Hf O O O O O Hf Hf Hf O Hf O O O O Hf O O O Hf O O Hf Hf O O O O O O O Hf O O O Hf Hf Hf O O O O O O O O Hf O O O Hf Hf Hf O Hf O Hf O O Hf O O O O Hf Hf Hf O O O Ge O O Ge O O Ge Nb O O O O Ge O O O O O Nb Ge O O Ge O", "tags": "0101110100101101000010010111110001110000000001010000111101111101111110002112122122111122222122111122112112122111211221212211211212222112112212211111111111111111111111111", "positions_angstrom": [[8.918, 8.432, 8.187], [3.188, 0.144, 12.078], [9.775, 1.052, 6.954], [7.318, 9.299, 9.864], [9.647, 8.496, 10.786], [5.555, 0.382, 10.882], [4.837, 8.443, 7.785], [6.182, 1.76, 14.359], [6.283, 1.078, 8.401], [0.777, 1.049, 6.366], [7.061, 5.252, 12.591], [5.702, 6.305, 5.357], [1.078, 9.878, 9.858], [5.155, 6.703, 9.79], [7.134, 6.383, 6.229], [2.126, 9.901, 13.073], [3.78, 4.45, 5.102], [2.109, 9.531, 5.242], [1.842, 8.138, 6.083], [5.511, 2.351, 7.756], [2.016, 3.13, 13.505], [2.535, 3.349, 7.056], [4.111, 5.93, 5.753], [8.361, 4.85, 10.162], [6.579, 3.515, 7.533], [2.676, 5.801, 14.148], [0.616, 0.934, 9.691], [1.271, 0.597, 13.798], [0.759, 8.528, 10.73], [8.509, 8.13, 9.699], [4.159, 5.885, 7.377], [8.142, 3.76, 7.255], [2.794, 3.078, 8.625], [8.997, 2.184, 11.362], [1.993, 5.604, 10.649], [7.592, 2.59, 14.103], [8.94, 2.442, 6.654], [2.239, 0.499, 5.94], [9.228, 8.556, 6.597], [8.087, 7.658, 5.827], [5.133, 6.892, 8.22], [8.111, 5.044, 6.23], [3.501, 2.99, 5.791], [4.367, 2.756, 8.824], [4.866, 2.257, 6.281], [10.433, 1.463, 11.071], [2.849, 6.98, 5.434], [6.976, 4.76, 11.032], [3.508, 9.333, 8.115], [3.264, 0.193, 7.221], [6.653, 6.576, 7.772], [2.259, 8.384, 7.652], [8.448, 6.484, 9.93], [2.286, 4.466, 9.486], [1.084, 2.407, 15.886], [4.276, 9.936, 11.109], [0.204, 7.961, 6.14], [0.976, 5.11, 11.838], [7.892, 1.442, 10.421], [5.772, 6.229, 12.718], [4.613, 8.522, 11.825], [1.28, 8.811, 12.246], [8.663, 4.085, 8.766], [6.808, 0.39, 9.841], [3.621, 9.668, 9.663], [6.978, 4.032, 13.64], [1.835, 1.925, 14.547], [1.867, 1.873, 9.227], [8.496, 1.975, 12.897], [9.102, 10.183, 6.345], [2.8, 1.732, 5.009], [9.939, 0.973, 8.574], [10.348, 8.005, 23.564], [5.226, 10.364, 20.38], [1.857, 10.216, 16.621], [6.847, 2.757, 23.567], [10.104, 9.73, 17.969], [1.6, 4.05, 23.939], [3.348, 1.282, 22.177], [7.082, 10.479, 18.379], [10.346, 9.256, 21.981], [3.348, 2.756, 23.565], [3.31, 3.835, 19.822], [10.322, 8.782, 19.882], [10.194, 4.637, 18.038], [5.036, 6.506, 18.622], [8.598, 1.611, 23.991], [3.348, 6.532, 22.179], [6.849, 6.532, 22.179], [8.596, 9.3, 23.939], [8.598, 5.419, 22.466], [8.344, 7.6, 17.044], [10.349, 6.534, 22.175], [1.597, 1.609, 23.989], [5.306, 1.122, 18.729], [5.049, 5.2, 20.319], [2.244, 2.519, 18.841], [1.404, 0.873, 18.253], [3.348, 8.006, 23.566], [5.097, 1.61, 23.99], [9.927, 1.765, 18.023], [4.802, 6.738, 16.329], [10.347, 1.283, 22.178], [8.068, 9.872, 15.897], [5.071, 7.839, 20.236], [5.098, 6.86, 23.991], [9.98, 3.624, 16.338], [6.847, 9.255, 21.982], [10.347, 4.007, 21.984], [4.281, 3.928, 15.323], [6.807, 8.954, 19.889], [6.535, 8.593, 16.211], [6.849, 8.004, 23.566], [1.836, 5.173, 20.265], [8.6, 5.268, 16.193], [5.094, 4.05, 23.94], [8.594, 4.052, 23.941], [1.822, 5.907, 16.647], [6.848, 1.282, 22.179], [5.012, 2.68, 19.899], [8.6, 6.859, 23.991], [5.098, 0.169, 22.466], [8.774, 10.48, 20.259], [7.449, 2.344, 19.122], [3.347, 4.006, 21.981], [1.709, 6.342, 18.664], [6.772, 4.041, 19.907], [1.596, 0.17, 22.464], [3.283, 7.632, 18.385], [5.097, 5.42, 22.467], [5.097, 9.3, 23.939], [8.596, 0.171, 22.466], [6.847, 4.005, 21.983], [1.633, 7.909, 20.184], [3.369, 9.041, 19.874], [1.596, 9.3, 23.937], [1.345, 10.417, 20.039], [8.435, 5.128, 20.274], [3.348, 9.254, 21.982], [10.348, 2.756, 23.567], [8.78, 6.015, 18.426], [1.597, 5.42, 22.467], [1.596, 6.859, 23.991], [6.751, 5.351, 18.33], [10.45, 7.211, 18.498], [4.747, 6.833, 11.467], [3.345, 5.846, 11.496], [0.012, 4.836, 14.612], [4.918, 2.328, 15.402], [5.28, 2.081, 17.034], [7.164, 7.367, 14.763], [1.38, 4.782, 13.505], [3.457, 5.563, 15.871], [4.934, 9.802, 16.085], [2.914, 9.122, 14.269], [8.479, 2.662, 15.442], [8.458, 6.011, 13.011], [3.289, 10.037, 15.705], [3.528, 0.121, 18.548], [3.63, 5.0, 18.138], [3.398, 1.347, 15.014], [6.149, 8.136, 18.105], [10.083, 7.977, 15.185], [8.81, 6.531, 14.851], [9.41, 8.946, 16.54], [8.46, 7.828, 19.873], [1.405, 7.101, 10.184], [8.541, 1.013, 18.801], [9.223, 3.784, 11.098]]}, "structure_after_r2SCAN": {"cell_angstrom": [10.5, 10.5, 29.0], "elements": "O O Si O O O O O O O Si O O O Si Si O O Si Si O O Si Si O O Si O Si Si O Si Si Si Si Si O Si Si O Si O Si O O O O O Si O O O O O O Si O O O O O O O Si O O Si O O O O O Hf O O Hf O O O O O Hf Hf Hf O Hf O O O O Hf O O O Hf O O Hf Hf O O O O O O O Hf O O O Hf Hf Hf O O O O O O O O Hf O O O Hf Hf Hf O Hf O Hf O O Hf O O O O Hf Hf Hf O O O Ge O O Ge O O Ge Nb O O O O Ge O O O O O Nb Ge O O Ge O", "tags": "0101110100101101000010010111110001110000000001010000111101111101111110002112122122111122222122111122112112122111211221212211211212222112112212211111111111111111111111111", "positions_angstrom": [[8.918, 8.432, 8.187], [3.171, 0.106, 12.056], [9.775, 1.052, 6.954], [7.294, 9.293, 9.85], [9.629, 8.513, 10.766], [5.545, 0.397, 10.873], [4.837, 8.443, 7.785], [6.172, 1.636, 14.348], [6.283, 1.078, 8.401], [0.777, 1.049, 6.366], [6.929, 5.193, 12.544], [5.702, 6.305, 5.357], [1.072, 9.884, 9.833], [5.127, 6.69, 9.789], [7.134, 6.383, 6.229], [2.112, 9.816, 13.02], [3.78, 4.45, 5.102], [2.109, 9.531, 5.242], [1.842, 8.138, 6.083], [5.511, 2.351, 7.756], [1.921, 3.014, 13.309], [2.535, 3.349, 7.056], [4.111, 5.93, 5.753], [8.322, 4.846, 10.159], [6.579, 3.515, 7.533], [2.522, 5.642, 14.109], [0.615, 0.942, 9.688], [1.199, 0.484, 13.702], [0.738, 8.515, 10.663], [8.484, 8.126, 9.694], [4.159, 5.885, 7.377], [8.142, 3.76, 7.255], [2.794, 3.078, 8.625], [8.974, 2.167, 11.348], [1.94, 5.631, 10.546], [7.535, 2.522, 14.044], [8.94, 2.442, 6.654], [2.239, 0.499, 5.94], [9.228, 8.556, 6.597], [8.087, 7.658, 5.827], [5.133, 6.892, 8.22], [8.111, 5.044, 6.23], [3.501, 2.99, 5.791], [4.367, 2.756, 8.824], [4.866, 2.257, 6.281], [10.422, 1.477, 11.057], [2.849, 6.98, 5.434], [6.904, 4.759, 10.965], [3.508, 9.333, 8.115], [3.264, 0.193, 7.221], [6.653, 6.576, 7.772], [2.259, 8.384, 7.652], [8.43, 6.483, 9.933], [2.302, 4.482, 9.426], [0.98, 2.404, 15.677], [4.284, 9.931, 11.102], [0.204, 7.961, 6.14], [0.901, 5.077, 11.672], [7.888, 1.436, 10.383], [5.619, 6.123, 12.713], [4.678, 8.53, 11.81], [1.311, 8.715, 12.163], [8.663, 4.085, 8.766], [6.798, 0.386, 9.834], [3.617, 9.647, 9.664], [6.883, 3.926, 13.531], [1.768, 1.834, 14.406], [1.867, 1.878, 9.229], [8.463, 1.9, 12.865], [9.102, 10.183, 6.345], [2.8, 1.732, 5.009], [9.939, 0.973, 8.574], [10.231, 7.698, 23.514], [5.143, 10.089, 20.317], [1.834, 10.229, 16.472], [6.73, 2.45, 23.516], [10.522, 9.226, 17.993], [1.484, 3.743, 23.888], [3.231, 0.975, 22.126], [6.95, 10.181, 18.245], [10.229, 8.949, 21.93], [3.231, 2.449, 23.514], [3.202, 3.569, 19.797], [10.245, 8.4, 19.892], [9.721, 4.236, 17.899], [4.916, 6.247, 18.472], [8.481, 1.304, 23.94], [3.231, 6.226, 22.128], [6.732, 6.225, 22.128], [8.479, 8.993, 23.888], [8.481, 5.112, 22.415], [8.46, 7.593, 16.989], [10.232, 6.227, 22.124], [1.48, 1.302, 23.938], [5.162, 0.867, 18.689], [4.934, 4.934, 20.248], [2.166, 2.243, 18.823], [1.357, 0.552, 18.313], [3.231, 7.699, 23.515], [4.98, 1.303, 23.94], [9.899, 1.27, 18.164], [4.48, 6.412, 16.304], [10.23, 0.976, 22.128], [8.456, 9.986, 16.07], [4.974, 7.549, 20.111], [4.981, 6.553, 23.94], [9.938, 3.705, 16.046], [6.73, 8.948, 21.932], [10.23, 3.7, 21.934], [4.179, 3.74, 15.237], [6.687, 8.646, 19.836], [6.758, 8.868, 16.384], [6.732, 7.698, 23.515], [1.697, 4.859, 20.23], [8.457, 5.331, 15.999], [4.977, 3.743, 23.889], [8.477, 3.745, 23.89], [1.485, 5.42, 16.66], [6.731, 0.976, 22.128], [4.888, 2.402, 19.852], [8.483, 6.552, 23.94], [4.981, -0.138, 22.415], [8.593, 10.138, 20.195], [7.268, 2.008, 19.118], [3.23, 3.699, 21.93], [1.636, 6.054, 18.662], [6.644, 3.781, 19.842], [1.48, -0.137, 22.413], [3.142, 7.39, 18.319], [4.98, 5.113, 22.416], [4.98, 8.993, 23.888], [8.479, -0.136, 22.415], [6.73, 3.698, 21.932], [1.56, 7.57, 20.187], [3.252, 8.75, 19.845], [1.479, 8.993, 23.886], [1.348, 10.102, 20.12], [8.274, 4.868, 20.199], [3.231, 8.947, 21.931], [10.231, 2.449, 23.516], [8.569, 5.778, 18.319], [1.48, 5.113, 22.416], [1.48, 6.552, 23.94], [6.584, 5.031, 18.218], [10.318, 6.746, 18.624], [4.683, 6.843, 11.46], [3.227, 5.942, 11.463], [-0.145, 4.794, 14.317], [4.852, 2.169, 15.346], [5.121, 1.849, 16.994], [7.141, 7.709, 14.778], [1.281, 4.67, 13.32], [3.193, 5.254, 15.844], [4.937, 9.698, 16.042], [2.903, 9.027, 14.2], [8.422, 2.654, 15.368], [8.248, 6.057, 12.975], [3.289, 9.944, 15.628], [3.43, -0.202, 18.505], [3.449, 4.747, 18.108], [3.347, 1.233, 14.864], [6.148, 7.812, 17.964], [10.159, 7.892, 15.064], [8.67, 6.671, 14.756], [9.68, 8.816, 16.51], [8.335, 7.551, 19.833], [1.326, 7.097, 10.048], [8.41, 0.743, 18.807], [9.15, 3.778, 11.123]]}, "run_times": ["melt and quench of 2 cells with the learned potential PET-MAD, 64 runs (169 atoms): 3,325 to 6,371 s each on 4 vCPUs (AMD EPYC, Intel Xeon).", "r²SCAN relaxation, 128 runs (169 atoms): 109 to 1,990 s each on 16 vCPUs (AMD EPYC, Intel Xeon).", "HSE06 single point, 4 runs (169 atoms): 419 to 728 s each on 16 vCPUs (AMD EPYC, Intel Xeon)."]}